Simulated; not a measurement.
{"material": "amorphous Al₇₀Si₃₀ oxynitride with 39% N", "family": "silicate glasses and oxynitrides", "design": {"base": "Al", "second": "Si", "second_percent": 30, "third": null, "third_percent": 0, "fourth": null, "fourth_percent": 0, "nitrogen": 39}, "nominal_atomic_percent": {"Al": 29.4, "N": 22.62, "O": 35.38, "Si": 12.6}, "method": "The learned potential PET-MAD-S 1.6 cooled 6 melts of about 100 atoms (starting temperature 3800 to 4200 K) at 83 to 91 K/ps, with its pressure corrected to DFT's, to 45% of their starting temperature, and then to 300 K in a few ps. r²SCAN+rVV10 then relaxed each glass's atoms and volume at 0 K. Springs kept the hot anions from pairing. So fast a quench leaves more disorder than a real glass has, and the composition may really crystallise or unmix. VASP then calculated the cells in r²SCAN+rVV10 at one k-point, without spin. A cell counts as relaxed if no force is over 0.15 eV/Å. A learned potential proposes how the ions follow a strain or a field, and directions in which it slides are pinned. That can leave one cell's modulus a fifth too high. The moduli are Voigt's averages, an upper bound. Neighbours are counted within 1.32 times the cation's usual distance to its three nearest anions, and their means are over the cations. The mean bond length averages each kind of bond's median. The formation energy is from the elements' crystals and molecules, whose runs had their own cutoff and k-meshes, with no correction. The electrons' responses are plain r²SCAN's. The spectrum is of independent electrons on a finer mesh, with the empty bands raised by HSE06's shift. Tauc's line is fitted where α is 30,000 to 200,000 per cm, and no gap is given where it ends well below the cells' lowest transitions. The index is at 633 nm, from ε∞ in a finite field, with that spectrum's dispersion.", "check_against_measurements": {"summary": "Against measurements on dense films and bulk glasses of oxides and oxynitrides, this method's mean error, and its root-mean-square error in a change, were: density 1% low and 5% (45 cases); Young's modulus 18% low and 21% (29 cases); index 1% high and 3% (34 cases); dielectric constant κ 3% low and 37% (76 cases); Tauc gap 13% low and 23% (31 cases, and 1 with no value). Over amorphous materials of all sorts, they were 1% high and 2% for 50 bond lengths, and 1% high and 13% for 53 coordination numbers. No formation energy or thermal conductivity was compared.", "properties": {"density": {"bar": "met", "least_change_taken_as_resolved": "12%"}, "Young's modulus": {"bar": "missed, with an error in a change of 21% (23% among films), against a bar of 11% and 64% for predicting no change", "least_change_taken_as_resolved": "26%"}, "refractive index": {"bar": "missed, with an error in a change of 4.1% among films, against a bar of 3.5% and 19% for predicting no change", "least_change_taken_as_resolved": "7%"}, "dielectric constant κ": {"bar": "missed, with an error in a change of 37% (45% among films), against a bar of 15% and 90% for predicting no change", "least_change_taken_as_resolved": "57%"}, "Tauc gap": {"bar": "missed, with an error in a change of 23%, against a bar of 9% and 39% for predicting no change", "least_change_taken_as_resolved": "26%"}, "mean bond length": {"bar": "missed, with an error in a change of 2.7% among films, against a bar of 2% and 22% for predicting no change", "least_change_taken_as_resolved": "4%"}, "mean coordination number": {"bar": "missed, with an error in a change of 13% (15% among films), against a bar of 10% and 69% for predicting no change", "least_change_taken_as_resolved": "17%"}}}, "density_g_per_cm3": {"mean": 3.058, "standard_error": 0.025, "cells": 6}, "youngs_modulus_gpa": {"mean": 185.544, "standard_error": 5.994, "cells": 6}, "refractive_index": {"mean": 1.81, "standard_error": 0.008, "cells": 4}, "static_dielectric_constant": {"mean": 8.625, "standard_error": 0.406, "cells": 4}, "tauc_gap_ev": {"mean": 4.771, "standard_error": 0.129, "cells": 4}, "mean_coordination": {"mean": 4.282, "standard_error": 0.031, "cells": 6}, "mean_bond_length_angstrom": {"mean": 1.802, "standard_error": 0.005, "cells": 6}, "formation_energy_ev_per_atom": {"mean": -2.345, "standard_error": 0.006, "cells": 6}, "reuss_lower_bound_on_youngs_modulus_gpa": 179.152, "neighbours": {"Al": {"N": {"number": 1.733, "median_distance_angstrom": 1.881}, "O": {"number": 2.665, "median_distance_angstrom": 1.819}}, "N": {"Al": {"number": 2.243, "median_distance_angstrom": 1.881}, "Si": {"number": 1.257, "median_distance_angstrom": 1.723}}, "O": {"Al": {"number": 2.212, "median_distance_angstrom": 1.819}, "Si": {"number": 0.632, "median_distance_angstrom": 1.663}}, "Si": {"N": {"number": 2.25, "median_distance_angstrom": 1.723}, "O": {"number": 1.763, "median_distance_angstrom": 1.663}}}, "spectrum": {"note": "Near and below the gap it includes the defect states that so fast a quench leaves.", "photon_energy_ev": [3.8, 4.3, 4.8, 5.3, 5.8, 6.3, 6.8, 7.3, 7.8], "epsilon_2": [0.007, 0.016, 0.043, 0.109, 0.303, 0.492, 0.778, 1.077, 1.564]}, "notes_on_the_results": {"remarks": ["HSE06's highest filled and lowest empty levels at Γ, which may be a defect's, lie 4.18, 3.75, 4.26, 4.05 eV apart in the cells. It puts the six levels on each side of the gap 0.92 eV further apart, on average, than r²SCAN does.", "Tauc's line is fitted to the cells' mean r²SCAN spectrum of independent electrons, raised by that much, where α is 30,000 to 200,000 cm⁻¹. α first reaches 10,000 cm⁻¹ at 5.00 eV and 100,000 cm⁻¹ at 6.60 eV.", "The cells' own indices are 1.796, 1.797, 1.824, 1.823, and those cells' mean density is 3.033 g/cm³."]}, "run_times": ["melt and quench on the learned potential PET-MAD-S 1.6 (with VASP's single points, to correct its pressure), 6 runs (100 atoms): 4,675 to 6,762 s each on 4 vCPUs (AMD EPYC).", "r²SCAN+rVV10 relaxation in VASP, 6 runs (100 atoms): 251 to 375 s each on 16 vCPUs (AMD EPYC).", "r²SCAN response to a field in VASP, 4 runs (100 atoms): 393 to 906 s each on 16 vCPUs (AMD EPYC, Intel Xeon).", "r²SCAN+rVV10 force constants in VASP, 4 runs (100 atoms): 500 to 599 s each on 16 vCPUs (AMD EPYC).", "r²SCAN+rVV10 elastic constants in VASP, 6 runs (100 atoms): 386 to 773 s each on 16 vCPUs (AMD EPYC, Intel Xeon).", "HSE06 levels in VASP, 4 runs (100 atoms): 74 to 135 s each on 16 vCPUs (AMD EPYC, Intel Xeon).", "r²SCAN optical spectrum in VASP, 4 runs (100 atoms): 216 to 499 s each on 16 vCPUs (AMD EPYC, Intel Xeon)."]}